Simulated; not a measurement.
{"material": "amorphous Sb₁₃Ga₁₂Se₄₇.₂Te₂₇.₈", "family": "chalcogenide glasses", "design": {"Ge": 0, "As": 0, "Sb": 13, "Si": 0, "Ga": 12, "chalcogens": {"Se": 63, "Te": 37}}, "nominal_atomic_percent": {"Sb": 13, "Ga": 12, "Se": 47.25, "Te": 27.75}, "method": "One small cell of this glass, which a learned potential quenched from the melt. r²SCAN-D3 in the DFT code relaxed the atoms without spin, in a cell whose volume the potential had set, and HSE06 was run on the result. A gap lies between a cell's highest filled and lowest empty levels at Γ. The gap without tail states leaves about four orbitals per hundred atoms out of each band. The formation energy is from the elements' crystals, with no correction. The quench is many orders of magnitude faster than any real melt's, and the glass has no hydrogen or pores, so a deposited film may be denser or lighter. This composition may crystallise or unmix when it is really melted. In tests r²SCAN-D3 lowered the potential's resting cells by 20 to 75 meV/atom, so the potential's structures are approximate. No glass with Sb and without Ge was compared with measurements. In such selenides this potential has given Sb four Se at 2.72 Å, where measured Ge–Ga–Sb–Se glasses have three at 2.58 Å, so this network may be its artefact.", "check_against_measurements": "None of these values has been checked against measurements.", "atoms_in_the_cell": {"Ga": 9, "Sb": 11, "Se": 37, "Te": 22}, "shows_crystalline_order": false, "formation_energy_ev_per_atom": -0.179, "relaxation": {"converged": true, "steps": 33, "energy_change_ev": -2.996, "largest_force_left_ev_per_angstrom": 0.048}, "structure_from_the_learned_potential": {"cubic_cell_side_angstrom": 13.508, "positions_angstrom": {"Ga": [[4.326, 11.664, 12.918], [1.966, 9.681, 0.965], [8.746, 6.953, 5.648], [6.918, 9.187, 3.329], [0.873, 12.714, 12.592], [6.2, 12.99, 7.216], [12.72, 7.616, 2.424], [6.965, 11.339, 10.247], [12.138, 9.166, 5.799]], "Sb": [[9.603, 5.527, 2.592], [9.012, 8.268, 11.837], [9.791, 10.9, 1.619], [6.174, 5.072, 10.624], [11.142, 0.672, 12.809], [1.762, 9.507, 10.377], [9.597, 10.025, 8.2], [10.095, 4.413, 12.403], [13.006, 3.833, 2.168], [11.28, 1.751, 8.528], [0.057, 6.486, 12.502]], "Se": [[9.126, 8.342, 3.699], [6.571, 12.204, 12.423], [1.498, 7.401, 1.68], [12.689, 13.309, 10.958], [7.781, 11.548, 6.005], [11.363, 9.585, 10.23], [12.197, 5.731, 3.906], [4.409, 13.128, 5.571], [10.479, 3.11, 1.817], [7.192, 8.921, 10.09], [2.829, 5.451, 4.944], [9.506, 2.083, 11.246], [11.42, 7.216, 0.342], [6.006, 10.12, 5.393], [8.505, 4.728, 4.763], [2.824, 12.512, 11.237], [1.006, 1.149, 0.585], [13.29, 2.147, 4.131], [11.391, 4.29, 7.941], [9.367, 6.046, 10.442], [12.431, 9.72, 3.475], [7.223, 11.009, 1.867], [5.083, 11.819, 8.9], [10.764, 7.45, 6.91], [9.848, 11.926, 12.749], [3.515, 7.808, 9.445], [5.327, 7.469, 2.779], [11.34, 11.211, 6.736], [13.235, 0.731, 7.056], [0.038, 10.689, 0.043], [0.933, 8.698, 6.548], [3.932, 12.747, 1.572], [12.683, 4.093, 11.884], [7.082, 7.576, 0.059], [3.864, 9.333, 13.047], [9.066, 12.216, 9.518], [7.27, 1.579, 7.743]], "Te": [[4.873, 2.116, 13.225], [3.752, 2.04, 5.735], [1.765, 0.994, 8.522], [7.262, 1.072, 3.358], [2.824, 4.622, 2.51], [3.705, 7.869, 4.707], [5.662, 2.286, 10.586], [6.498, 7.426, 6.96], [1.783, 3.735, 8.945], [7.69, 1.642, 0.75], [3.448, 5.987, 11.225], [4.65, 2.495, 3.129], [1.521, 10.778, 7.844], [7.276, 5.105, 0.629], [0.193, 4.636, 6.895], [12.996, 13.279, 3.225], [12.97, 7.637, 9.828], [2.837, 11.013, 3.033], [2.131, 2.867, 12.568], [6.062, 4.863, 7.818], [9.42, 1.259, 6.421], [10.219, 13.205, 3.198]]}}, "structure_relaxed_by_dft": {"cubic_cell_side_angstrom": 13.508, "positions_angstrom": {"Ga": [[4.177, 11.725, 12.974], [1.968, 9.521, 0.782], [8.78, 7.073, 5.635], [6.955, 9.309, 3.246], [0.731, 12.616, 12.557], [5.967, 12.984, 6.915], [12.894, 7.648, 2.447], [6.805, 11.504, 10.111], [12.211, 9.12, 5.845]], "Sb": [[9.558, 5.694, 2.681], [8.592, 8.336, 11.978], [9.935, 10.876, 1.49], [6.772, 4.863, 10.521], [11.165, 0.633, 12.902], [1.669, 9.205, 10.253], [9.62, 10.073, 8.131], [10.393, 4.608, 12.751], [13.213, 3.999, 2.176], [10.852, 1.467, 8.594], [0.127, 6.765, 12.507]], "Se": [[9.13, 8.579, 3.815], [6.432, 12.442, 12.377], [1.591, 7.267, 1.586], [12.71, 0.044, 10.926], [7.707, 11.79, 5.767], [11.056, 9.642, 10.37], [12.443, 5.773, 3.936], [3.999, 13.148, 5.471], [10.658, 3.356, 1.758], [6.729, 9.082, 10.371], [3.235, 5.302, 4.918], [9.57, 2.317, 11.633], [11.532, 7.47, 0.372], [5.878, 10.371, 5.102], [8.372, 4.866, 4.777], [2.795, 12.99, 11.507], [0.711, 0.878, 0.867], [13.304, 2.316, 4.215], [11.243, 4.07, 8.646], [9.191, 6.249, 10.481], [12.627, 9.746, 3.514], [7.331, 10.868, 1.511], [4.923, 12.074, 8.811], [10.859, 7.322, 6.793], [9.882, 11.909, 12.612], [2.688, 6.815, 9.591], [5.281, 7.628, 2.762], [11.542, 11.173, 6.86], [12.952, 0.915, 7.062], [13.505, 10.493, 13.324], [0.956, 8.266, 6.409], [3.851, 12.561, 1.804], [13.005, 4.286, 12.181], [6.673, 7.225, 0.05], [3.911, 9.397, 12.933], [8.923, 12.29, 9.369], [6.883, 1.797, 7.006]], "Te": [[5.478, 1.494, 12.571], [3.232, 1.797, 6.657], [1.477, 0.768, 8.583], [6.492, 0.605, 3.021], [3.561, 4.591, 2.282], [4.229, 7.596, 5.097], [6.465, 1.938, 9.775], [6.535, 7.747, 7.069], [1.775, 3.736, 9.071], [7.768, 1.652, 0.821], [4.076, 6.273, 11.764], [4.137, 2.157, 3.422], [2.138, 10.152, 7.636], [7.418, 4.843, 0.764], [13.364, 4.485, 7.331], [13.17, 0.049, 3.006], [12.696, 7.812, 9.733], [2.463, 10.851, 3.005], [3.323, 3.791, 12.752], [6.193, 5.096, 7.816], [9.295, 1.189, 6.189], [10.264, 13.414, 2.803]]}}, "run_times": ["a learned potential's quench at 0.5 K/ps in LAMMPS, 4 melts to a run, 4 runs (400 atoms): 4,925 to 5,523 s each on 4 vCPUs (AMD EPYC).", "a learned potential's quench of 6 small cells in LAMMPS (80 atoms): 211 s on 4 vCPUs (AMD EPYC).", "r²SCAN-D3 relaxation, 6 runs (79 to 81 atoms): 310 to 751 s each on 16 vCPUs (Intel Xeon).", "r²SCAN-D3 single point, 6 runs (79 to 81 atoms): 10 to 33 s each on 16 vCPUs (AMD EPYC, Intel Xeon).", "HSE06 single point, 6 runs (79 to 81 atoms): 41 to 75 s each on 16 vCPUs (Intel Xeon)."]}